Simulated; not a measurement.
{"formula": "K2ThSe3", "space_group": "C2/m", "property": "orbital make-up of the electronic states", "method": {"name": "r²SCAN+rVV10, with Löwdin's projections of the states", "program": "our DFT code", "known_error": "In our tests on 61 crystals, our DFT code and VASP agreed within 0.05 eV on a centre and 1 point on a share nine times in ten, but another choice of orbitals often changes a share by 10 to 60% of itself, and typically moves a centre by 0.1 eV, or by 0.3 for an early metal's d and 0.7 for a metal's p."}, "notes": ["Our DFT code projects the states on free atoms' orbitals, made orthogonal by Löwdin's method, and our own script averages over energy, so counts and shares are approximate.", "A shell's centre is the mean energy of the middle 80% of its filled states, over all its element's atoms, and its marks are the means around their 10% and 90% points. Its count includes its share of the bonds, so a formally empty shell has one too.", "Energies are from the valence-band top, and states are counted down to −12 eV, or −17 for K 3p, Th 6d and Se 4p. A shell may have gaps between its marks, so its centre is a mean and needn't be a level. Weight in a distant band can pull a mark far out, and the centre too.", "The shares of the highest filled and the lowest empty state are means over any states that are degenerate with them. Those within 0.3 eV can differ, since a flatter band nearby can outweigh that state.", "In reality the 5f states of Th are much changed by spin–orbit coupling and by correlation, which are left out, so their figures are only a rough guide.", "The rest of the states lies in shells that aren't named, such as most elements' outer s, or in no orbital, as between the atoms. Most metals' empty p shells aren't projected on, so their neighbours' counts and shares take in part of that weight.", "The d shell of Th is wide enough to take in part of the neighbours' states, so its weight in the filled states can be too high.", "The f shell of Th is empty in the free atom, so its count is mixed in from other states, and its weight in the filled states depends much on the projection.", "r²SCAN puts the empty f levels of Th too low, so their share of the lowest empty states can be too high.", "These states are calculated without spin–orbit coupling, which would split Se 4p, Th 5f and Th 6d.", "The remaining notes are on the crystal's structure and ground state.", "The gap in r²SCAN+rVV10 is typically 20 to 30% too narrow, by our tests."], "values": {"filled_shells": {"K 3p": {"electrons_per_atom": 6.0, "centre_eV": -12.58, "lower_mark_eV": -12.8, "upper_mark_eV": -12.2}, "Th 6d": {"electrons_per_atom": 2.3, "centre_eV": null, "lower_mark_eV": null, "upper_mark_eV": -0.8}, "Th 5f": {"electrons_per_atom": 0.6, "centre_eV": -0.46, "lower_mark_eV": -3.1, "upper_mark_eV": -0.1}, "Se 4p": {"electrons_per_atom": 4.9, "centre_eV": -0.92, "lower_mark_eV": -2.0, "upper_mark_eV": -0.1}}, "shares_within_0.3_eV_of_the_valence_band_top_percent": {"Se 4p": 89, "Th 5f": 7, "Th 6d": 1, "the rest": 3}, "shares_within_0.3_eV_of_the_conduction_band_bottom_percent": {"Th 6d": 55, "Th 5f": 22, "Se 4p": 7, "the rest": 16}, "shares_of_the_highest_filled_state_percent": {"Se 4p": 93, "Th 5f": 5, "the rest": 3}, "shares_of_the_lowest_empty_state_percent": {"Th 6d": 61, "Th 5f": 11, "Se 4p": 6, "the rest": 22}}, "structure": {"cell": {"a": 7.654, "b": 13.24, "c": 7.952, "beta": 108.81}, "sites": [["K", "2a", 0, 0, 0], ["K", "2d", 0, 0.5, 0.5], ["K", "4g", 0, 0.3445, 0], ["Th", "4h", 0, 0.1679, 0.5], ["Se", "4i", 0.2073, 0, 0.714], ["Se", "8j", 0.2435, 0.183, 0.2824]], "relaxed_in": "r²SCAN+rVV10", "starting_structure": "a calculated one from the Alexandria database"}, "ground_state": {"method": "r²SCAN+rVV10", "program": "our DFT code", "energy_above_hull_meV_per_atom": 0, "magnetic_order": "none"}, "notes_on_the_results": {"notes": ["Part of Th 6d lies far down, among the s bands, which pull its lower mark down to −10.7 eV, and can pull its centre too, which comes out at −2.39 eV, so neither is given as a value.", "The highest energy at which K 3p holds most of the states is −12.22 eV, and the next band begins 0.70 eV above that."]}, "run_times": {"this_property": ["Our DFT code, r²SCAN+rVV10 single point with density of states (12 atoms, 4×4×4 k-mesh, 648-point k-mesh for the density of states): 47 s on 16 vCPUs (AMD EPYC)."]}}